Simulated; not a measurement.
{"formula": "ZrRuGe2", "space_group": "Pbam", "property": "Mössbauer parameters", "of": {"nucleus": "99Ru"}, "method": {"name": "r²SCAN", "program": "dft", "known_error": "In our tests its isomer shifts missed 11 measured ones by 0.06 mm/s on average, of a range of 1.9."}, "notes": ["The parameters are for atoms at rest. Velocities are for the γ ray of 89.4 keV. The coupling is eQVzz, for the excited level's tabulated quadrupole moment Q of +231 mb (Stone, IAEA, INDC(NDS)-0833, 2021). A site's number counts its element's sites in the structure's order.", "The isomer shift is against Ru metal, from the density at the nucleus by a straight line that is fitted to the measured shifts of 11 sites. Four of those are complex ions, which we calculated in salts of our own choice. We haven't compared this nucleus's calculated couplings with measured ones.", "Where the asymmetry is near 1, the signs and Vzz's axis say little."], "values": {"sites": {"Ru1": {"isomer_shift_mm_per_s": -0.48, "quadrupole_coupling_mm_per_s": -0.18, "Vzz_1e21_V_per_m2": -2.36, "asymmetry": 0.94, "Vzz_axis": "at 29° to its shortest bond (to Ge)"}, "Ru2": {"isomer_shift_mm_per_s": -0.47, "quadrupole_coupling_mm_per_s": -0.24, "Vzz_1e21_V_per_m2": -3.07, "asymmetry": 0.12, "Vzz_axis": "at 54° to its shortest bond (to Ge)"}}, "mean_isomer_shift_mm_per_s": -0.47}, "structure": {"cell": {"a": 9.319, "b": 10.483, "c": 8.047}, "sites": [["Zr", "4g", 0.1632, 0.1796, 0], ["Zr", "8i", 0.1757, 0.4494, 0.2411], ["Ru", "4e", 0, 0, 0.2473], ["Ru", "8i", 0.0916, 0.741, 0.2528], ["Ge", "4g", 0.0399, 0.6148, 0], ["Ge", "4g", 0.1304, 0.8963, 0], ["Ge", "4h", 0.0379, 0.6137, 0.5], ["Ge", "4h", 0.1307, 0.9005, 0.5], ["Ge", "8i", 0.1582, 0.1805, 0.3472]], "relaxed_in": "r²SCAN", "starting_structure": "a calculated one from the Materials Cloud three-dimensional crystals database, as copied in the data set Massive Atomic Diversity"}, "ground_state": {"method": "r²SCAN", "program": "dft", "energy_above_hull_meV_per_atom": 0, "magnetic_order": "none"}, "notes_on_the_results": {"notes": ["At Ru1, a coarser mesh of k-points changes the quadrupole coupling by 0.01 mm/s.", "By Löwdin's projections, Ru1's d orbitals hold 7.45 electrons, and dxy + dx²−y² − (dxz + dyz)/2 − dz² is +0.02, with z along the axis of Vzz; Ru2's d orbitals hold 7.48 electrons, and dxy + dx²−y² − (dxz + dyz)/2 − dz² is −0.15, with z along the axis of Vzz. These counts move charge from anions to cations, so they compare only between sites with like neighbours, and to about 0.03 electron. A positive imbalance makes Vzz more positive, but uneven p orbitals, which aren't counted, often outweigh it."]}, "run_times": {"this_property": ["r²SCAN single point with electric field gradients, 2 runs (48 atoms): 46 s (72 k-points) and 49 s (144 k-points) on 16 vCPUs (AMD EPYC).", "r²SCAN single point (48 atoms, 120 k-points): 2.0 min on 16 vCPUs (AMD EPYC).", "Together these used 57 vCPU-minutes."]}}